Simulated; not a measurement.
{"formula": "SrCuPuO5", "space_group": "C2/c", "property": "Bader charges", "method": {"name": "r²SCAN+U (U = 1 eV on Pu), with Bader's analysis of the density", "program": "our DFT code", "known_error": "In our tests on over 100 crystals, our DFT code's and VASP's mean charges of an element differed by 0.01 e in the median, and by about 0.3 e at most, in perchlorates, where our DFT code's match a calculation with all the electrons."}, "notes": ["Sites are numbered by element in the order of the structure's list, and are given only where an element's atoms differ by 0.05 e or more.", "A Bader charge is not an oxidation state: in a salt it's usually smaller, and in an alloy it also counts how the atoms share the space.", "Our own script averages the atoms' charges, and gives any maximum of the density on a bond between two like atoms of a non-metal or metalloid to those atoms.", "The values leave out spin–orbit coupling.", "The remaining notes are on the crystal's structure and ground state.", "With spin–orbit coupling a gap in r²SCAN+U is usually too narrow, so it needn't be nearer the real one than the gap without.", "r²SCAN+U can choose the wrong magnetic order, or give one to a crystal that really has none."], "caution": "The crystal's structure or ground state is in some doubt; see the notes after the results.", "structure": {"cell": {"a": 7.296, "b": 9.109, "c": 8.008, "beta": 115.78}, "sites": [["Sr", "4e", 0, 0.0792, 0.25], ["Cu", "4e", 0, 0.474, 0.25], ["Pu", "4c", 0.25, 0.25, 0], ["O", "4e", 0, 0.8094, 0.25], ["O", "8f", 0.0686, 0.3121, 0.1048], ["O", "8f", 0.236, 0.0314, 0.0886]], "relaxed_in": "r²SCAN+U (U = 1 eV on Pu)", "starting_structure": "a calculated one from the Alexandria database"}, "values": {"mean_charges_e": {"Sr": 1.66, "Cu": 1.16, "Pu": 2.65, "O": -1.09}, "charges_of_unlike_sites_e": {"O1": -1.12, "O2": -1.02, "O3": -1.15}, "mean_basin_volumes_Å3": {"Sr": 18.0, "Cu": 11.7, "Pu": 13.7, "O": 15.3}}, "ground_state": {"method": "r²SCAN+U", "program": "our DFT code", "energy_above_hull_meV_per_atom": 170, "magnetic_order": "antiferromagnetic"}, "notes_on_the_results": {"notes": ["The remaining notes are on the crystal's structure and ground state.", "The ground state's moments on plutonium are the spins alone, without the orbital moments that spin–orbit coupling brings. The real moments on plutonium, and their order, may be quite different, or they may vanish.", "The ground state's band edges weren't searched for again with spin–orbit coupling, so its gap with that may be too wide.", "The crystal has moments on Cu, which has no U, and in our tests on such compounds the gap in r²SCAN+U was typically a third of HSE06's."]}, "run_times": {"this_property": ["Our DFT code, r²SCAN+U single point with Bader charges (32 atoms, 80 k-points, spin-polarised): 4.8 min on 16 vCPUs (Intel Xeon)."]}}